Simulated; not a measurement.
{"formula": "Ni5Rh4Cu", "space_group": "C2/m", "property": "orbital make-up of the electronic states", "method": {"name": "r²SCAN, with Löwdin's projections of the states", "program": "our DFT code", "known_error": "In our tests on 61 crystals, our DFT code and VASP agreed within 0.05 eV on a centre and 1 point on a share nine times in ten, but another choice of orbitals often changes a share by 10 to 60% of itself, and typically moves a centre by 0.1 eV, or by 0.3 for an early metal's d and 0.7 for a metal's p."}, "notes": ["Our DFT code projects the states on free atoms' orbitals, made orthogonal by Löwdin's method, and our own script averages over energy, so counts and shares are approximate.", "A shell's centre is the mean energy of the middle 80% of its filled states, over all its element's atoms, and its marks are the means around their 10% and 90% points. Its count includes its share of the bonds, so a formally empty shell has one too.", "Energies are from the Fermi level, and states are counted down to −12 eV. A shell may have gaps between its marks, so its centre is a mean and needn't be a level. Weight in a distant band can pull a mark far out, and the centre too.", "Densities of states are of both spins, and are converged to about 5%, except beside narrow peaks and in dips. Those at the Fermi level are averaged over about 0.1 eV, so beside a steep edge they take in its tail.", "The rest of the states lies in shells that aren't named, such as most elements' outer s, or in no orbital, as between the atoms. Most metals' empty p shells aren't projected on, so their neighbours' counts and shares take in part of that weight.", "The remaining notes are on the crystal's structure and ground state.", "r²SCAN can give a metal moments that are too large, or that the real one lacks, and can choose the wrong order."], "caution": "The crystal's structure or ground state is in some doubt; see the notes after the results.", "structure": {"cell": {"a": 13.128, "b": 3.662, "c": 5.174, "beta": 101.99}, "sites": [["Ni", "2a", 0, 0, 0], ["Ni", "4i", 0.1969, 0, 0.098], ["Ni", "4i", 0.4002, 0, 0.7048], ["Rh", "4i", 0.2, 0, 0.6012], ["Rh", "4i", 0.4022, 0, 0.1924], ["Cu", "2c", 0, 0, 0.5]], "relaxed_in": "r²SCAN", "starting_structure": "a calculated one from the Alexandria database"}, "values": {"filled_shells": {"Ni 3d": {"electrons_per_atom": 8.7, "centre_eV": -2.22, "lower_mark_eV": -4.3, "upper_mark_eV": -0.7}, "Rh 4d": {"electrons_per_atom": 8.3, "centre_eV": -2.95, "lower_mark_eV": -5.2, "upper_mark_eV": -0.6}, "Cu 3d": {"electrons_per_atom": 9.7, "centre_eV": -2.93, "lower_mark_eV": -4.5, "upper_mark_eV": -1.3}}, "states_at_the_fermi_level_per_eV_per_atom": 1.05, "mean_states_per_eV_per_atom_in_ranges_from_the_fermi_level": {"−1.5 to 0 eV": 1.68, "−0.3 to 0 eV": 1.18, "0 to 0.3 eV": 1.08, "0 to 1.5 eV": 0.75}, "shares_at_the_fermi_level_percent": {"Ni 3d": 52, "Rh 4d": 37, "Cu 3d": 3, "the rest": 8}, "states_at_the_fermi_level_per_eV_per_atom_of_its_element": {"Ni 3d": 1.09, "Rh 4d": 0.97, "Cu 3d": 0.3}}, "ground_state": {"method": "r²SCAN", "program": "our DFT code", "energy_above_hull_meV_per_atom": 51, "magnetic_order": "ferromagnetic"}, "notes_on_the_results": {"notes": ["Within 1.5 eV of the Fermi level the density of states, per eV and atom and averaged over about 0.1 eV, is highest (2.13) at −1.15 eV. Within 1.5 eV of the Fermi level it is lowest (0.28) at the upper end of that range.", "The remaining notes are on the crystal's structure and ground state.", "The ground state leaves out spin–orbit coupling, which is strong on Rh, and can change or remove the moments, and with them the order and any gap."]}, "run_times": {"this_property": ["Our DFT code, r²SCAN single point with density of states (10 atoms, 700 k-points, 4,693-point k-mesh for the density of states, spin-polarised): 8.5 min on 16 vCPUs (Intel Xeon)."]}}